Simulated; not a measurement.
{"formula": "Mg2In2Se5", "space_group": "P-3m1", "property": "point defect", "of": {"defect": "In on Mg's site"}, "method": {"name": "DD-RSH-CAM supercell at one k-point, with the atoms held where r²SCAN+rVV10 left them after a search in PBEsol, and corrected for its size", "program": "VASP 6.6.1, with our DFT code for the band gap and the permittivities, and pydefect 0.10.1 for the correction"}, "notes": ["Charges from +1 to −1 were calculated, in a supercell of 63 atoms whose images lie 10.6 Å apart. There, at one mean-value k-point, away from Γ, VASP relaxed eleven defect structures with PBEsol, and then, with r²SCAN+rVV10, the best at each charge that the defect held. A relaxation stops, often at its first step in the second functional, once it is predicted to gain under 4 meV more in the first or 8 meV in the second, and that gain is counted. One that runs out of steps may have up to 50 meV left. The size correction (after Kumagai and Oba) uses a static permittivity of 9.0 to 13.5 by axis.", "Only the nearest neighbours are listed, so longer bonds may be left out.", "A shallow level's depth isn't the hybrid's own, since the model takes its mass and permittivity from the study in r²SCAN."], "caution": "Some of these results are doubtful; see the notes after them.", "structure": {"cell": {"a": 4.021, "c": 16.431}, "sites": [["Mg", "2d", "1/3", "2/3", 0.0957], ["In", "2d", "1/3", "2/3", 0.6714], ["Se", "1a", 0, 0, 0], ["Se", "2d", "1/3", "2/3", 0.404], ["Se", "2d", "1/3", "2/3", 0.8233]], "relaxed_in": "r²SCAN+rVV10", "starting_structure": "a calculated one, made by putting other elements into a structure from the Materials Project or the Crystallography Open Database and relaxing it with the learned potential PET-OMat"}, "values": {"host_band_gap_eV": 1.87, "stable_charges": [1, 0], "transition_levels": [{"charges": "+1/0", "above_valence_band_eV": 1.86, "below_conduction_band_eV": 0.01, "kind": "shallow donor"}]}, "ground_state": {"method": "r²SCAN+rVV10", "program": "our DFT code", "energy_above_hull_meV_per_atom": 11, "magnetic_order": "none"}, "notes_on_the_results": {"notes": ["VASP then ran DD-RSH-CAM on two of the defect's structures and on the perfect cell, with the atoms held. Those are the states that were stable in r²SCAN or might become so, and the hybrid hasn't tested any other charge. The valence-band top is the perfect cell's highest level, moved by r²SCAN's step from its k-point to the true top, and the gap of 1.9 eV is DD-RSH-CAM's by our DFT code. DD-RSH-CAM's share of exact exchange falls from 100% at short range to 16% at long range, which is the inverse of the crystal's electronic permittivity, and is half way between at 0.4 Å.", "As the Fermi level rises through the gap, the defect's charge goes from +1 to 0. (+1/0) is shallow: no deeper state of its electron was found, and a hydrogen-like model with a calculated band mass of 0.16 free-electron masses binds it by roughly 0.015 eV. No negative state was found to be stable in the gap.", "Counting from the valence-band top, the study from r²SCAN+rVV10's energies, in HSE06's gap of 1.4 eV, has (+1/0) shallow, about 0.015 eV from the conduction-band bottom by a hydrogen-like model.", "At a charge of +1, it has 6 Se at 2.72 to 2.81 Å, where Mg had 6 Se at 2.68 to 2.80 Å.", "In DD-RSH-CAM some of the charge is in a band at a charge of 0, so that state is left out.", "At a charge of −1 the extra electrons spread widely from each of the search's usual starting structures that settled in PBEsol, whose conduction band lies too low. So four distorted starting structures were relaxed again at a k-point where that band lies 0.37 eV higher. The lowest structure that kept those electrons localised was relaxed in r²SCAN+rVV10 at the usual k-point, and kept them there too.", "These further numbers aren't settled. A state at a charge of 0 isn't counted, since some of the charge is in a band. If it is counted, then by DD-RSH-CAM's own states, at +1 and 0, (+1/0) lies 0.76 eV inside the conduction band. The energy of so spread an electron depends on the cell. At its one k-point, the perfect crystal's lowest empty level lies 1.09 eV above the conduction-band bottom, and the electron gains up to 0.24 eV by exchange with itself.", "The remaining notes are on the crystal's structure and ground state.", "At its size, the gap in r²SCAN+rVV10 is typically 20 to 40% too narrow, by our tests, and can be under half the real one."], "on_the_method": {"known_error": "This sort of defect wasn't checked systematically, but donors' levels deeper than 0.1 eV were 0.4 eV from measured ones on average, and anion vacancies' 0.2 eV."}}, "run_times": {"this_property": ["Our DFT code, r²SCAN DFPT permittivity and Born charges with their ground state (9 atoms, 144 k-points, 288-point k-mesh for the density and further k-points of its own for the field's response): 2.7 min on 4 vCPUs (AMD EPYC 9R45).", "Our DFT code, RPA@r²SCAN dielectric matrix at one q-point with its ground state (9 atoms, 4 k-points, 960 empty bands, 150 eV screening cutoff): 18 s on 16 vCPUs (Intel Xeon).", "Our DFT code, DD-RSH-CAM single point (9 atoms, 98 k-points): 48 s on 16 vCPUs (Intel Xeon).", "Our DFT code, r²SCAN single point, 2 runs (9 atoms): 5 s (72 k-points) and 7 s (225 k-points) on 4 vCPUs.", "Our DFT code, r²SCAN single point with band energies, 2 runs (9 atoms, 72 k-points): 6 s (bands at 4 k-points) and 10 s (bands at 59 k-points) on 4 vCPUs.", "Our DFT code, HSE06 single point (9 atoms, 98 k-points): 62 s on 16 vCPUs (Intel Xeon).", "Our DFT code, r²SCAN single point with band energies (9 atoms, 98 k-points, bands at 4 k-points): 7 s on 4 vCPUs (Intel Xeon 6975P-C).", "Our DFT code, r²SCAN DFPT Γ-point phonons, permittivity and Born charges with their ground state (9 atoms, 144 k-points, 288-point k-mesh for the density and further k-points of its own for the field's response): 3.3 min on 4 vCPUs (AMD EPYC 9R45).", "pydefect, finite-size charge corrections, 16 runs: 2 to 6 s each on 4 vCPUs, summing to 42 s.", "Its runs, timed or not, include those on the perfect crystal, and the semilocal search for the defect's structures."]}}